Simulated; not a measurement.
{"formula": "PdZn", "space_group": "P4/mmm", "property": "orbital make-up of the electronic states", "method": {"name": "r²SCAN, with Löwdin's projections of the states", "program": "our DFT code", "known_error": "In our tests on 61 crystals, our DFT code and VASP agreed within 0.05 eV on a centre and 1 point on a share nine times in ten, but another choice of orbitals often changes a share by 10 to 60% of itself, and typically moves a centre by 0.1 eV, or by 0.3 for an early metal's d and 0.7 for a metal's p."}, "notes": ["Our DFT code projects the states on free atoms' orbitals, made orthogonal by Löwdin's method, and our own script averages over energy, so counts and shares are approximate.", "A shell's centre is the mean energy of the middle 80% of its filled states, over all its element's atoms, and its marks are the means around their 10% and 90% points. Its count includes its share of the bonds, so a formally empty shell has one too.", "In our tests against measurement (in arXiv:1505.05245 and arXiv:2007.11150), r²SCAN put the d states of Zn and Cd 1.6 to 3.2 eV too high.", "Energies are from the Fermi level, and states are counted down to −12 eV, or −17 for Zn 3d. A shell may have gaps between its marks, so its centre is a mean and needn't be a level. Weight in a distant band can pull a mark far out, and the centre too.", "Densities of states are of both spins, and are converged to about 5%, except beside narrow peaks and in dips. Those at the Fermi level are averaged over about 0.1 eV, so beside a steep edge they take in its tail.", "The remaining notes are on the crystal's structure and ground state.", "A real form can lie above another if it is made at high pressure or temperature. DFT can also misrank two forms, as r²SCAN puts rutile above anatase, and hcp Co above bcc."], "caution": "Some of these results are doubtful; see the notes after them.", "structure": {"cell": {"a": 3.093, "c": 2.911}, "sites": [["Pd", "1a", 0, 0, 0], ["Zn", "1d", 0.5, 0.5, 0.5]], "relaxed_in": "r²SCAN", "starting_structure": "a calculated one from the Open Quantum Materials Database"}, "values": {"filled_shells": {"Pd 4d": {"electrons_per_atom": 9.6, "centre_eV": -3.39, "lower_mark_eV": -5.6, "upper_mark_eV": -2.1}, "Zn 3d": {"electrons_per_atom": 10.0, "centre_eV": -7.56, "lower_mark_eV": -7.9, "upper_mark_eV": -6.7}}, "states_at_the_fermi_level_per_eV_per_atom": 0.29, "mean_states_per_eV_per_atom_in_ranges_from_the_fermi_level": {"−1.5 to 0 eV": 0.23, "−0.3 to 0 eV": 0.3, "0 to 0.3 eV": 0.31, "0 to 1.5 eV": 0.3}, "shares_at_the_fermi_level_percent": {"Pd 4d": 30, "Zn 3d": 1, "the rest": 69}, "states_at_the_fermi_level_per_eV_per_atom_of_its_element": {"Pd 4d": 0.17, "Zn 3d": 0.007}}, "ground_state": {"method": "r²SCAN", "program": "our DFT code", "energy_above_hull_meV_per_atom": 9, "magnetic_order": "none"}, "notes_on_the_results": {"notes": ["Within 1.5 eV of the Fermi level the density of states, per eV and atom and averaged over about 0.1 eV, is highest (0.37) at the lower end of that range. Within 1.5 eV of the Fermi level it is lowest (0.14) at −0.75 eV.", "The rest of the states lies in shells that aren't named, such as most elements' outer s, or in no orbital, as between the atoms. At the Fermi level it is so large that the named shells are a poor description. Most metals' empty p shells aren't projected on, so their neighbours' counts and shares take in part of that weight.", "The remaining notes are on the crystal's structure and ground state.", "The crystal's relaxation began in space group Pmma with 4 atoms in the primitive cell, and ended within 0.03 Å of the higher symmetry of space group P4/mmm.", "The crystal lies 9 meV per atom above another structure of this formula, one from the Materials Project in space group P4/mmm too, with much the same sites.", "The lower structure of this formula is probably the crystal itself, calculated on other k-points, so the energy above the hull may be only their error."]}, "run_times": {"this_property": ["Our DFT code, r²SCAN single point with density of states (2 atoms, 1,452 k-points, 9,702-point k-mesh for the density of states): 16 s on 4 vCPUs (Intel Xeon)."]}}